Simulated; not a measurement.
{"material": "amorphous Sc₀.₆Zr₀.₄O₁.₇ on monolayer MoS₂", "family": "amorphous insulators on monolayer channels", "design": {"channel": "MoS2", "host": "Sc", "guest": "Zr", "share": 0.4, "nitrogen": 0}, "what": "one periodic stack of amorphous Sc₀.₆Zr₀.₄O₁.₇ and monolayer MoS₂, with two interfaces", "formula": "Mo12Sc26Zr17H8O77S24", "method": "A stack is periodic, with one perfect trigonal prismatic sheet of 12 formula units between the two faces of a film of the insulator. The film was melted and quenched alone by the learned potential PET-MAD, with every mass set to 25 u, and four hydrogens on each face, which extra anions balance (two H₂O in an oxide). Restraints kept it within 21 Å, the anions apart, and each hydrogen on an anion near its face. That potential, with D3's dispersion, laid the sheet on the film and set the stack's height. Then r²SCAN+rVV10 relaxed its atoms for up to about eight steps at Γ, and r²SCAN at one other k-point lined up the sheet and the film's middle by the potentials at their atoms. The insulator's edges are medians over 6 cells of the glass alone, which PET-MAD quenched and r²SCAN relaxed. They are from PBE0 with 1/ε∞ of exact exchange, in one snapshot of PET-MAD's zero-point and 300 K vibrations. The sheet is cut from the 2H crystal, as r²SCAN+rVV10 relaxes that. Its edges are the free sheet's in HSE06, each moved as spin–orbit coupling moves r²SCAN's. The code is our DFT code, but for the crystal, the spin–orbit shifts and the glass's ε∞, which are VASP's.", "check_against_measurements": {"summary": "This method failed its check, against 20 barriers for holes by photoemission on MoS₂ and WS₂ of one or more layers. A change of insulator was 1.31 eV off (root mean square), where 0.5 was allowed and predicting no change gives 1.28. The values were 1.0 eV off, and the worst, one each of TiO₂ and ZnO, 2.5 eV. Three changes of channel on silica were 0.95 eV off, against 0.57. Six conduction edges by internal photoemission were from 0.4 eV too low to 1.4 eV too high. These figures are from before hydrogen was tethered to the anions in the melt. The channel's gap, which the barrier for electrons subtracts, is unchecked, as are the density, the permittivity and the bonds.", "properties": {}}, "caveats": ["The barriers rest on the dipoles of the film's faces, which the potential and the assumed amount of hydrogen set, and the standard errors leave that out. The potential feels no long-range field, and nothing keeps a film unpolarised. So a stack's barriers are for the film's middle, between faces whose own can differ by 2 eV. An insulator that is grown on a sheet may meet it quite differently, and its screening of the sheet's gap isn't included.", "A stack has a gap if r²SCAN gives it over 0.3 eV at its one k-point. The others are averaged in, and the mean is unsound if they are the majority.", "By our own rule, a cell is partly crystallised if its cations' strongest Bragg peak is over half a perfect crystal's. Glassy ones have 0.15 to 0.4 of it, and some lie between.", "The hybrid's gaps of these glasses can miss those of real films by about 2 eV either way. Silica's is 9.9 eV against a measured 8.9 (Afanas'ev and Stesmans, 2000).", "The quick quench leaves defects in some films, such as molecules of water, or silicon with under four anions."], "this_stack": {"electron_barrier_ev": 1.703, "hole_barrier_ev": 1.845, "r2scan_gap_at_one_k_point_ev": 2.096}, "mean_of_all_stacks": {"electron_barrier_ev": 2.392, "hole_barrier_ev": 1.156, "percent_with_a_gap": 100.0}, "partly_crystallised": false, "strongest_bragg_peak_of_the_cations": 0.265, "closest_pair_across_without_hydrogen": {"atoms": "S–O", "angstrom": 2.94}, "hydrogens_on_no_anion": 0, "oxygens_with_two_or_more_hydrogens": 0, "quench_ps": 13.8, "structure_from_learned_potential": {"lattice_angstrom": [[11.0, 0.0, 0.0], [-5.5, 9.526, 0.0], [0.0, 0.0, 24.326]], "sites_fractional": [["Mo", 0.1754, 0.6654, 0.0655], ["S", 0.8412, 0.3313, 0.0021], ["S", 0.84, 0.3323, 0.1298], ["Mo", 0.342, 0.9995, 0.0658], ["S", 0.0085, 0.6658, 0.0018], ["S", 0.009, 0.6659, 0.129], ["Mo", 0.1755, 0.1653, 0.0655], ["S", 0.8426, 0.8331, 0.0018], ["S", 0.8429, 0.832, 0.1295], ["Mo", 0.3415, 0.4982, 0.065], ["S", 0.0081, 0.1653, 0.0023], ["S", 0.0095, 0.1653, 0.1299], ["Mo", 0.5091, 0.8325, 0.0661], ["S", 0.1721, 0.4968, 0.0024], ["S", 0.1775, 0.5003, 0.1291], ["Mo", 0.5077, 0.3314, 0.0648], ["S", 0.1757, 0.9991, 0.0017], ["S", 0.1753, 0.9993, 0.1295], ["Mo", 0.6755, 0.6653, 0.0657], ["S", 0.3409, 0.3315, 0.001], ["S", 0.3424, 0.3326, 0.129], ["Mo", 0.8422, 0.9987, 0.0661], ["S", 0.5097, 0.6666, 0.002], ["S", 0.5076, 0.6644, 0.1293], ["Mo", 0.6743, 0.1646, 0.0659], ["S", 0.3426, 0.8327, 0.0021], ["S", 0.3417, 0.8328, 0.13], ["Mo", 0.8407, 0.4986, 0.0656], ["S", 0.5085, 0.1645, 0.0015], ["S", 0.5081, 0.1664, 0.1294], ["Mo", 0.0094, 0.8331, 0.0655], ["S", 0.6749, 0.4989, 0.0012], ["S", 0.6728, 0.4975, 0.1288], ["Mo", 0.0078, 0.3314, 0.0664], ["S", 0.6757, 0.9989, 0.0022], ["S", 0.6757, 0.9991, 0.1299], ["O", 0.6819, 0.8104, 0.63], ["Zr", 0.2859, 0.5511, 0.8184], ["Sc", 0.4078, 0.2397, 0.3273], ["O", 0.668, 0.097, 0.6219], ["O", 0.637, 0.6545, 0.7243], ["O", 0.3287, 0.499, 0.2699], ["O", 0.1131, 0.552, 0.7992], ["O", 0.8938, 0.6243, 0.742], ["O", 0.8275, 0.6253, 0.6277], ["O", 0.7943, 0.4728, 0.8344], ["Sc", 0.0543, 0.3396, 0.5122], ["O", 0.4506, 0.7479, 0.8101], ["Sc", 0.3076, 0.233, 0.5647], ["O", 0.4797, 0.7224, 0.4409], ["O", 0.0638, 0.5917, 0.4397], ["Sc", 0.1399, 0.445, 0.6431], ["Zr", 0.9874, 0.6919, 0.4832], ["O", 0.8342, 0.5576, 0.2312], ["O", 0.3285, 0.4745, 0.7481], ["Sc", 0.7343, 0.6051, 0.7889], ["Sc", 0.7003, 0.6709, 0.5816], ["Sc", 0.9903, 0.7379, 0.6755], ["O", 0.2317, 0.2409, 0.3239], ["O", 0.2623, 0.5475, 0.5097], ["Zr", 0.1449, 0.3751, 0.2993], ["O", 0.6044, 0.9588, 0.5259], ["O", 0.5524, 0.672, 0.5279], ["Sc", 0.1987, 0.2405, 0.4058], ["O", 0.0598, 0.6979, 0.5613], ["Zr", 0.0247, 0.8243, 0.3549], ["Sc", 0.2934, 0.7703, 0.661], ["Sc", 0.3537, 0.3108, 0.7768], ["O", 0.1204, 0.7831, 0.2855], ["Zr", 0.076, 0.1041, 0.6562], ["O", 0.8769, 0.7415, 0.4229], ["O", 0.8304, 0.8386, 0.5243], ["Zr", 0.4137, 0.7553, 0.5245], ["Zr", 0.608, 0.3596, 0.6503], ["O", 0.5585, 0.0375, 0.3972], ["Sc", 0.5344, 0.1002, 0.5671], ["O", 0.1103, 0.9018, 0.4888], ["O", 0.894, 0.302, 0.4606], ["Zr", 0.7622, 0.8603, 0.7089], ["Sc", 0.2634, 0.6327, 0.4076], ["O", 0.376, 0.2014, 0.409], ["Sc", 0.4567, 0.5334, 0.6819], ["O", 0.9543, 0.8977, 0.69], ["Sc", 0.412, 0.504, 0.4749], ["Sc", 0.7533, 0.9957, 0.5871], ["O", 0.1108, 0.5205, 0.3425], ["O", 0.3924, 0.1456, 0.786], ["O", 0.8824, 0.0765, 0.6573], ["O", 0.8072, 0.8194, 0.796], ["O", 0.6712, 0.6927, 0.2369], ["O", 0.0149, 0.2537, 0.3723], ["O", 0.1963, 0.9023, 0.6559], ["O", 0.9105, 0.6059, 0.346], ["Sc", 0.2003, 0.9065, 0.5685], ["Sc", 0.6455, 0.1403, 0.3235], ["O", 0.0903, 0.6122, 0.6736], ["O", 0.8078, 0.3904, 0.6654], ["Sc", 0.7128, 0.5554, 0.3737], ["Sc", 0.3148, 0.8857, 0.3096], ["O", 0.7073, 0.0003, 0.3168], ["Zr", 0.9025, 0.0485, 0.3459], ["O", 0.8145, 0.3207, 0.3217], ["Zr", 0.6329, 0.3806, 0.4888], ["O", 0.0101, 0.4063, 0.579], ["O", 0.4484, 0.3628, 0.514], ["Sc", 0.5261, 0.5907, 0.2912], ["Sc", 0.982, 0.5695, 0.2736], ["Zr", 0.5228, 0.9355, 0.7836], ["O", 0.8968, 0.1172, 0.5263], ["O", 0.8032, 0.5563, 0.5204], ["O", 0.3789, 0.9045, 0.7252], ["O", 0.2061, 0.142, 0.718], ["O", 0.235, 0.9212, 0.3775], ["O", 0.5588, 0.4349, 0.319], ["O", 0.578, 0.0884, 0.8367], ["O", 0.6921, 0.9875, 0.7377], ["O", 0.9402, 0.9075, 0.3105], ["O", 0.5585, 0.4199, 0.8052], ["O", 0.3504, 0.0761, 0.5252], ["Zr", 0.3818, 0.0293, 0.4445], ["Zr", 0.9247, 0.4137, 0.3893], ["O", 0.4642, 0.3524, 0.7036], ["O", 0.3788, 0.763, 0.3419], ["O", 0.8031, 0.2888, 0.7686], ["O", 0.0084, 0.3389, 0.7017], ["Zr", 0.0043, 0.0145, 0.4955], ["O", 0.5865, 0.1709, 0.4841], ["Sc", 0.8885, 0.4956, 0.5904], ["O", 0.1095, 0.0398, 0.5796], ["O", 0.7385, 0.4084, 0.416], ["O", 0.2513, 0.3463, 0.8418], ["O", 0.3248, 0.8268, 0.4688], ["O", 0.6052, 0.5398, 0.4445], ["Zr", 0.9608, 0.4765, 0.7448], ["O", 0.6376, 0.7076, 0.3578], ["O", 0.1668, 0.2336, 0.4943], ["O", 0.204, 0.301, 0.6194], ["Sc", 0.6938, 0.7527, 0.4567], ["O", 0.7648, 0.9595, 0.4228], ["O", 0.5806, 0.1929, 0.7145], ["O", 0.3399, 0.6176, 0.6465], ["O", 0.3669, 0.8647, 0.5854], ["Sc", 0.7278, 0.0997, 0.4666], ["O", 0.6684, 0.3282, 0.5704], ["O", 0.0372, 0.0334, 0.4106], ["O", 0.4239, 0.1698, 0.624], ["O", 0.3114, 0.5751, 0.9], ["O", 0.2838, 0.4539, 0.4074], ["Zr", 0.6168, 0.2647, 0.799], ["O", 0.9829, 0.1685, 0.2708], ["O", 0.4548, 0.0952, 0.295], ["O", 0.5463, 0.4913, 0.6149], ["Sc", 0.573, 0.8509, 0.3732], ["Sc", 0.7842, 0.1919, 0.6918], ["Zr", 0.3583, 0.0832, 0.706], ["O", 0.042, 0.4333, 0.2389], ["H", 0.7702, 0.5945, 0.2308], ["H", 0.974, 0.3591, 0.2159], ["H", 0.9925, 0.1206, 0.2394], ["H", 0.7547, 0.7758, 0.2492], ["H", 0.3665, 0.6672, 0.9154], ["H", 0.8924, 0.8875, 0.8137], ["H", 0.2583, 0.3381, 0.8809], ["H", 0.8712, 0.4856, 0.8573]]}, "structure_after_r2scan": {"lattice_angstrom": [[11.0, 0.0, 0.0], [-5.5, 9.526, 0.0], [0.0, 0.0, 24.326]], "sites_fractional": [["Mo", 0.1874, 0.5982, 0.0659], ["S", 0.8537, 0.2652, 0.0027], ["S", 0.8537, 0.2662, 0.131], ["Mo", 0.3542, 0.9324, 0.0667], ["S", 0.0205, 0.5983, 0.0017], ["S", 0.022, 0.6003, 0.1297], ["Mo", 0.1874, 0.0987, 0.0664], ["S", 0.8536, 0.7656, 0.0018], ["S", 0.855, 0.7655, 0.13], ["Mo", 0.3537, 0.4317, 0.0656], ["S", 0.0204, 0.0989, 0.0025], ["S", 0.0207, 0.0982, 0.1309], ["Mo", 0.5208, 0.7652, 0.0668], ["S", 0.1853, 0.43, 0.002], ["S", 0.1889, 0.4324, 0.1302], ["Mo", 0.5206, 0.2653, 0.0659], ["S", 0.1883, 0.9329, 0.0021], ["S", 0.187, 0.9319, 0.1307], ["Mo", 0.6872, 0.5987, 0.0664], ["S", 0.3536, 0.2647, 0.0017], ["S", 0.3544, 0.2659, 0.1304], ["Mo", 0.8536, 0.9317, 0.0665], ["S", 0.521, 0.5993, 0.002], ["S", 0.5194, 0.5969, 0.1303], ["Mo", 0.687, 0.0984, 0.0668], ["S", 0.3548, 0.7664, 0.0026], ["S", 0.3533, 0.7647, 0.1309], ["Mo", 0.8537, 0.4327, 0.0665], ["S", 0.5211, 0.0983, 0.0022], ["S", 0.5204, 0.0991, 0.1309], ["Mo", 0.021, 0.7658, 0.0658], ["S", 0.6874, 0.4322, 0.0019], ["S", 0.686, 0.4312, 0.1303], ["Mo", 0.0206, 0.2654, 0.0669], ["S", 0.6871, 0.9321, 0.0025], ["S", 0.6873, 0.9315, 0.1311], ["O", 0.6757, 0.8279, 0.6329], ["Zr", 0.2739, 0.5611, 0.815], ["Sc", 0.4152, 0.2676, 0.3253], ["O", 0.6595, 0.1143, 0.6219], ["O", 0.6271, 0.6704, 0.7263], ["O", 0.3414, 0.5271, 0.271], ["O", 0.1007, 0.5637, 0.8], ["O", 0.8816, 0.6365, 0.7505], ["O", 0.8621, 0.6852, 0.6279], ["O", 0.747, 0.4746, 0.8453], ["Sc", 0.0526, 0.3492, 0.5194], ["O", 0.4337, 0.7609, 0.807], ["Sc", 0.2888, 0.2327, 0.559], ["O", 0.4832, 0.7434, 0.4405], ["O", 0.0767, 0.6192, 0.4369], ["Sc", 0.1345, 0.4538, 0.6463], ["Zr", 0.9639, 0.6857, 0.4788], ["O", 0.8445, 0.5811, 0.2289], ["O", 0.3091, 0.4858, 0.7423], ["Sc", 0.7144, 0.6167, 0.7931], ["Sc", 0.7104, 0.6974, 0.5833], ["Sc", 0.9904, 0.7666, 0.6872], ["O", 0.2358, 0.2631, 0.3224], ["O", 0.2607, 0.5641, 0.5092], ["Zr", 0.1558, 0.4025, 0.2983], ["O", 0.6009, 0.9796, 0.5255], ["O", 0.5467, 0.6879, 0.5295], ["Sc", 0.2043, 0.2618, 0.4046], ["O", 0.0603, 0.698, 0.5521], ["Zr", 0.03, 0.8589, 0.3563], ["Sc", 0.2824, 0.7824, 0.658], ["Sc", 0.3299, 0.3169, 0.7712], ["O", 0.1257, 0.8143, 0.2852], ["Zr", 0.06, 0.1068, 0.6517], ["O", 0.8689, 0.7709, 0.4234], ["O", 0.8152, 0.8652, 0.5262], ["Zr", 0.4094, 0.7716, 0.5241], ["Zr", 0.5945, 0.3639, 0.6494], ["O", 0.5699, 0.0634, 0.397], ["Sc", 0.5271, 0.1133, 0.5654], ["O", 0.0851, 0.8996, 0.487], ["O", 0.906, 0.3207, 0.4621], ["Zr", 0.7506, 0.878, 0.7125], ["Sc", 0.2709, 0.658, 0.4068], ["O", 0.3849, 0.2293, 0.407], ["Sc", 0.4561, 0.5522, 0.6803], ["O", 0.9461, 0.9208, 0.699], ["Sc", 0.4105, 0.5209, 0.4767], ["Sc", 0.746, 0.0093, 0.5871], ["O", 0.1171, 0.5449, 0.3414], ["O", 0.3738, 0.1555, 0.7824], ["O", 0.8725, 0.0915, 0.6573], ["O", 0.7837, 0.8315, 0.8002], ["O", 0.6871, 0.7204, 0.2352], ["O", 0.0199, 0.2784, 0.3702], ["O", 0.1835, 0.9161, 0.6533], ["O", 0.918, 0.6428, 0.3461], ["Sc", 0.1821, 0.9075, 0.563], ["Sc", 0.6494, 0.1618, 0.3226], ["O", 0.0789, 0.628, 0.674], ["O", 0.7974, 0.416, 0.6681], ["Sc", 0.7218, 0.5842, 0.376], ["Sc", 0.3188, 0.9121, 0.3085], ["O", 0.7137, 0.0235, 0.3159], ["Zr", 0.9098, 0.0742, 0.3421], ["O", 0.8013, 0.3491, 0.3326], ["Zr", 0.6333, 0.4059, 0.4933], ["O", 0.0047, 0.4245, 0.5835], ["O", 0.4443, 0.3803, 0.5181], ["Sc", 0.5408, 0.6164, 0.2896], ["Sc", 0.9916, 0.6032, 0.2751], ["Zr", 0.5053, 0.9506, 0.7829], ["O", 0.895, 0.1347, 0.5284], ["O", 0.79, 0.5867, 0.5295], ["O", 0.3672, 0.9176, 0.7217], ["O", 0.1944, 0.1555, 0.7122], ["O", 0.2428, 0.9511, 0.3765], ["O", 0.5708, 0.4619, 0.32], ["O", 0.5577, 0.1013, 0.8365], ["O", 0.6791, 0.0073, 0.7386], ["O", 0.9431, 0.931, 0.3069], ["O", 0.5333, 0.4312, 0.7996], ["O", 0.3388, 0.0842, 0.5205], ["Zr", 0.3902, 0.052, 0.4412], ["Zr", 0.941, 0.4368, 0.3924], ["O", 0.4438, 0.3606, 0.6986], ["O", 0.3862, 0.793, 0.3422], ["O", 0.7881, 0.3122, 0.7709], ["O", 0.9915, 0.3499, 0.7025], ["Zr", 0.9897, 0.0206, 0.4897], ["O", 0.5903, 0.1987, 0.4829], ["Sc", 0.8955, 0.5289, 0.5962], ["O", 0.0938, 0.0423, 0.5756], ["O", 0.7918, 0.4827, 0.4326], ["O", 0.2265, 0.3502, 0.8358], ["O", 0.3327, 0.851, 0.466], ["O", 0.6011, 0.5556, 0.445], ["Zr", 0.9502, 0.4906, 0.7441], ["O", 0.642, 0.7304, 0.3574], ["O", 0.1599, 0.2387, 0.4915], ["O", 0.1828, 0.3059, 0.6127], ["Sc", 0.6857, 0.7701, 0.4583], ["O", 0.7741, 0.9841, 0.4243], ["O", 0.5684, 0.206, 0.7138], ["O", 0.3325, 0.632, 0.6444], ["O", 0.3584, 0.88, 0.5834], ["Sc", 0.7328, 0.1221, 0.4677], ["O", 0.6659, 0.3449, 0.5711], ["O", 0.0431, 0.0511, 0.4043], ["O", 0.4128, 0.1784, 0.6201], ["O", 0.3158, 0.5759, 0.8964], ["O", 0.2865, 0.4739, 0.4071], ["Zr", 0.5978, 0.2799, 0.8], ["O", 0.9923, 0.1971, 0.268], ["O", 0.4605, 0.1202, 0.295], ["O", 0.5672, 0.5206, 0.619], ["Sc", 0.5797, 0.8748, 0.3727], ["Sc", 0.7711, 0.2055, 0.6929], ["Zr", 0.3464, 0.0963, 0.7022], ["O", 0.049, 0.4631, 0.2409], ["H", 0.7806, 0.6184, 0.2278], ["H", 0.9895, 0.3959, 0.2135], ["H", 0.0034, 0.1478, 0.2373], ["H", 0.7736, 0.8006, 0.2478], ["H", 0.3742, 0.6687, 0.9108], ["H", 0.8608, 0.8998, 0.8219], ["H", 0.2388, 0.3446, 0.8748], ["H", 0.8358, 0.4875, 0.858]]}, "definitions": "The barrier for holes is the channel's valence edge less the insulator's, and that for electrons is the insulator's conduction edge less the channel's. By our own rule, the glass's valence edge passes over one filled level for every 20 anions, which in oxides usually puts it 0.2 to 0.7 eV under the highest, and with nitrogen can put it further. Its conduction edge passes over up to as many empty levels that are spread over fewer than ten atoms.", "run_times": ["r²SCAN and HSE06 on the channel in our DFT code, 2 runs (3 to 12 atoms): 8 to 30 s each on 16 vCPUs (AMD EPYC, Intel Xeon).", "melt, quench and vibrations of the glass with PET-MAD, 6 runs (108 atoms): 1,836 to 2,384 s each on 4 vCPUs (AMD EPYC).", "r²SCAN relaxation of the glass in our DFT code, 6 runs (108 atoms): 117 to 609 s each on 16 vCPUs (AMD EPYC, Intel Xeon).", "levels of the glass in our DFT code, once with HSE06 and twice with dielectric-dependent PBE0, 6 runs (108 atoms): 247 to 283 s each on 16 vCPUs (AMD EPYC).", "melt and quench of the film with PET-MAD, 16 runs (128 atoms): 1,323 to 2,330 s each on 4 vCPUs (AMD EPYC).", "relaxation of the sheet on the film with PET-MAD and D3, 16 runs (164 atoms): 304 to 668 s each on 4 vCPUs (AMD EPYC).", "r²SCAN+rVV10 relaxation of the stack in our DFT code, 16 runs (164 atoms): 57 to 151 s each on 16 vCPUs (AMD EPYC, Intel Xeon)."]}